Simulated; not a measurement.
{"formula": "RuAsSe", "space_group": "P2_1", "property": "point defect", "of": {"defect": "O on Se's site", "site": ["Se", "2a", 0.1603, 0.3748, 0.5672]}, "method": {"name": "HSE06 supercell at one k-point, with the atoms held where r²SCAN left them after a search in PBEsol, and corrected for its size", "program": "VASP 6.6.1, with our DFT code for the band gap and the permittivities, and pydefect 0.10.1 for the correction"}, "notes": ["An electron that might trap itself beside it wasn't sought. Only the nearest neighbours are listed, so longer bonds may be left out."], "caution": "Some of these results are doubtful; see the notes after them.", "values": {"host_band_gap_eV": 1.69, "stable_charges": [1, 0, -1, -2], "transition_levels": [{"charges": "+1/0", "above_valence_band_eV": 0.21, "below_conduction_band_eV": 1.48}, {"charges": "0/-1", "above_valence_band_eV": 1.12, "below_conduction_band_eV": 0.57}, {"charges": "-1/-2", "above_valence_band_eV": 1.3, "below_conduction_band_eV": 0.39}]}, "structure": {"cell": {"a": 6.12, "b": 6.09, "c": 6.201, "beta": 112.98}, "sites": [["Ru", "2a", 0.2243, 0, 0.4571], ["Ru", "2a", 0.2247, 0.4985, 0.9591], ["As", "2a", 0.1553, 0.1397, 0.0737], ["As", "2a", 0.3501, 0.6332, 0.3758], ["Se", "2a", 0.1603, 0.3748, 0.5672], ["Se", "2a", 0.3461, 0.8808, 0.8799]], "relaxed_in": "r²SCAN", "starting_structure": "a calculated one from the Open Quantum Materials Database"}, "ground_state": {"method": "r²SCAN", "program": "our DFT code", "energy_above_hull_meV_per_atom": 33, "magnetic_order": "none"}, "notes_on_the_results": {"notes": ["Charges from +2 to −2 were calculated, in a supercell of 72 atoms whose images lie 11.5 Å apart. There, at one mean-value k-point, away from Γ, VASP relaxed 17 defect structures with PBEsol, and then, with r²SCAN, the best at each charge that the defect held. A relaxation stops, often at its first step in the second functional, once it is predicted to gain under 4 meV more in the first or 8 meV in the second, and that gain is counted. One that runs out of steps may have up to 50 meV left. The size correction (after Kumagai and Oba) uses a static permittivity of 23 to 26 by axis. Of two sites it is on the one that is lowest at a charge of 0, by 0.26 eV in PBEsol. Its other charges were started only there, and on another site its levels may differ.", "VASP then ran HSE06 on five of the defect's structures and on the perfect cell, with the atoms held. Those are the states that were stable in r²SCAN or might become so, and the hybrid hasn't tested any other charge. The valence-band top is the perfect cell's highest level, moved by r²SCAN's step from its k-point to the true top, and the gap of 1.7 eV is HSE06's by our DFT code.", "As the Fermi level rises through the gap, the defect's charge goes from +1 to 0, then −1, then −2. (+1/0) lies 0.21 eV above the valence-band top and 1.48 eV below the conduction-band bottom. (0/−1) lies 1.12 eV above the valence-band top and 0.57 eV below the conduction-band bottom. (−1/−2) lies 1.30 eV above the valence-band top and 0.39 eV below the conduction-band bottom.", "Counting from the valence-band top, the study from r²SCAN's energies, in the same gap, has (0/−1) at 1.28 eV; (−1/−2) at 1.37 eV.", "At a charge of 0, it has 3 Ru at 2.13 to 2.63 Å and 1 As at 2.43 Å, where Se had 3 Ru at 2.42 to 2.46 Å and 1 As at 2.51 Å. At a charge of −1, with one unpaired electron and 73% of the atoms' spin on two Ru, it has 1 As at 1.95 Å and 3 Ru at 2.41 to 2.57 Å, where Se had 3 Ru at 2.42 to 2.46 Å and 1 As at 2.51 Å. At a charge of +1, with one unpaired electron and 58% of the atoms' spin on one Ru, it has 3 Ru at 2.10 to 2.64 Å and 1 As at 2.34 Å, where Se had 3 Ru at 2.42 to 2.46 Å and 1 As at 2.51 Å. At a charge of −2, it has 1 As at 1.86 Å and 1 Ru at 2.44 Å, where Se had 3 Ru at 2.42 to 2.46 Å and 1 As at 2.51 Å (of which 2 Ru are now 2.69 to 2.79 Å away), and lies 0.3 Å off the site.", "The charge −1 is stable by only 0.09 eV, which is within this method's error, so it may not be stable at all.", "The remaining notes are on the crystal's structure and ground state.", "The crystal lies 33 meV per atom above another structure of this formula, one from our own calculations in space group P2_1/c.", "At its size, the gap in r²SCAN is typically 20 to 40% too narrow, by our tests, and can be under half the real one."], "on_the_method": {"known_error": "This sort of defect wasn't checked systematically, but donors' levels deeper than 0.1 eV were 0.3 eV from measured ones on average, and anion vacancies' 0.5 eV."}}, "run_times": {"this_property": ["Our DFT code, r²SCAN single point (12 atoms, 48 k-points): 19 s on 4 vCPUs (Intel Xeon).", "Our DFT code, HSE06 single point with band energies (12 atoms, 72 k-points, bands at 6 k-points): 4.7 min on 16 vCPUs (Intel Xeon).", "Our DFT code, r²SCAN single point with band energies (12 atoms, 96 k-points, bands at 4 k-points): 29 s on 4 vCPUs (Intel Xeon).", "Our DFT code, r²SCAN DFPT Γ-point phonons, permittivity and Born charges with their ground state (12 atoms, 5×5×5 k-mesh, further k-points of its own for the field's response): 3.1 min on 16 vCPUs (Intel Xeon).", "pydefect, finite-size charge corrections, 21 runs: 2 to 3 s each on 4 vCPUs, summing to 47 s.", "Its runs, timed or not, include those on the perfect crystal, and the semilocal search for the defect's structures."]}}